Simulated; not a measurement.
{"formula": "LaAuAl6", "space_group": "P4/mmm", "property": "electric field gradients and quadrupole couplings", "method": {"name": "r²SCAN", "program": "dft", "known_error": "These runs use's own PAW data, which differ from the ground state's."}, "notes": ["The gradients are for atoms at rest. Vzz is the tensor's principal value of largest size. A coupling is the size of eQVzz/h, for the isotope's tabulated quadrupole moment Q (Stone, IAEA, INDC(NDS)-0833, 2021). A site's number counts its element's sites in the structure's order.", "Spin–orbit coupling is left out, which can move the gradients at and beside Au. In our tests it moved some heavy elements' by next to nothing, and Bi's in Bi₂Se₃ by over half."], "caution": "Some of these results are doubtful; see the notes after them.", "structure": {"cell": {"a": 4.397, "c": 8.31}, "sites": [["La", "1a", 0, 0, 0], ["Au", "1b", 0, 0, 0.5], ["Al", "2h", 0.5, 0.5, 0.1517], ["Al", "4i", 0, 0.5, 0.3285]], "relaxed_in": "r²SCAN", "starting_structure": "a calculated one from the Alexandria database"}, "values": {"sites": {"La": {"Vzz_1e21_V_per_m2": 7.44, "asymmetry": 0.0, "isotope": "139La", "quadrupole_coupling_size_MHz": 37.1, "highest_NQR_line_MHz": 7.94}, "Au": {"Vzz_1e21_V_per_m2": 11.6, "asymmetry": 0.0, "Vzz_axis": "along c", "isotope": "197Au", "quadrupole_coupling_size_MHz": 153, "highest_NQR_line_MHz": 76.4}, "Al1": {"Vzz_1e21_V_per_m2": -0.76, "asymmetry": 0.0, "isotope": "27Al", "quadrupole_coupling_size_MHz": 2.7, "highest_NQR_line_MHz": 0.81}, "Al2": {"Vzz_1e21_V_per_m2": 1.22, "asymmetry": 0.66, "isotope": "27Al", "quadrupole_coupling_size_MHz": 4.31, "highest_NQR_line_MHz": 1.21}}}, "ground_state": {"method": "r²SCAN", "program": "dft", "energy_above_hull_meV_per_atom": 33, "magnetic_order": "none"}, "notes_on_the_results": {"notes": ["By Löwdin's projections in the DFT code, Au's d orbitals hold 9.49 electrons, and dxy + dx²−y² − (dxz + dyz)/2 − dz² is −0.03, with z along the axis of Vzz. These counts move charge from anions to cations, so they compare only between sites with like neighbours, and to about 0.03 electron. A positive imbalance makes Vzz more positive, but uneven p orbitals, which aren't counted, often outweigh it.", "The gradient at Au is less sure than the known error says. Those of linear gold(I) were 11 to 38% too small, and those of square-planar gold(III) up to 1.9 mm/s off, most of all where the measured one is near zero.", "At La, Al1 and Al2, a coarser mesh of k-points may change the gradient by up to a quarter, or by 0.04 × 10²¹ V/m² where it is small."]}, "run_times": {"this_property": ["r²SCAN single point with electric field gradients (8 atoms, 2,366 k-points): 55 s on 4 vCPUs (Intel Xeon).", "r²SCAN single point with electric field gradients on a coarser k-mesh as a check (8 atoms, 1,152 k-points): 24 s on 4 vCPUs (Intel Xeon).", "r²SCAN single point (8 atoms, 512 k-points): 14 s on 4 vCPUs (AMD EPYC).", "Together these used 6.2 vCPU-minutes."]}}